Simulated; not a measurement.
{"material": "amorphous Sb₃₄Te₆₆", "nominal_atomic_percent": {"Sb": 34.0, "Te": 66.0}, "how_its_cells_were_made": "A learned potential (a NEP) cooled 6 melts of about 100 atoms (starting temperature 1200 K) at 0.7 to 6.3 K/ps, under 0.3 GPa, and another, PET-MAD, annealed them. VASP, in r²SCAN+rVV10 without spin, then relaxed each glass's atoms and volume at 0 K. The melts were cooled under a load, which was chosen to bring six trial glasses near their measured densities. So fast a quench leaves more disorder than a real glass has, and the composition may really crystallise or unmix.", "cell": "Number 2 of 6. One cell's values scatter about the glass's.", "atoms_in_the_cell": {"Sb": 34, "Te": 66}, "structure": {"method": "A learned potential's quench, last relaxed in r²SCAN+rVV10 by our DFT code.", "cubic_cell_side_angstrom": 15.301, "positions_angstrom": {"Sb": [[6.58, 3.33, 14.47], [10.05, 9.24, 12.55], [2.1, 5.64, 1.1], [5.19, 0.14, 2.35], [10.18, 3.31, 2.62], [11.84, 10.59, 4.69], [10.93, 6.31, 5.66], [14.61, 1.2, 13.54], [5.99, 13.22, 14.17], [4.07, 2.14, 11.04], [8.85, 2.47, 7.8], [5.39, 5.55, 8.37], [1.43, 1.18, 1.77], [4.08, 11.95, 5.44], [12.93, 2.94, 6.7], [0.49, 15.01, 6.61], [0.36, 12.43, 3.47], [9.12, 5.05, 11.51], [3.45, 6.63, 4.07], [14.33, 13.57, 10.53], [6.84, 11.76, 10.57], [7.74, 0.89, 11.78], [12.45, 15.08, 3.35], [0.27, 2.47, 9.82], [1.54, 8.89, 14.19], [1.97, 4.24, 7.07], [11.62, 1.82, 10.8], [11.6, 12.23, 0.62], [3.17, 9.95, 9.58], [11.61, 8.13, 1.34], [7.91, 6.73, 0.69], [8.01, 11.77, 5.59], [14.65, 7.61, 3.56], [13.88, 9.75, 10.93]], "Te": [[2.3, 14.35, 4.39], [4.98, 3.86, 5.98], [3.22, 7.06, 6.94], [13.81, 3.48, 12.1], [2.4, 1.32, 7.97], [14.6, 4.91, 8.13], [7.27, 0.91, 4.14], [11.45, 6.51, 12.5], [1.34, 0.44, 11.69], [1.17, 12.07, 8.49], [9.61, 9.96, 0.38], [15.04, 6.92, 0.14], [3.75, 7.23, 14.67], [3.7, 2.62, 2.62], [1.25, 7.85, 9.58], [2.95, 15.05, 15.05], [2.69, 4.52, 10.06], [8.54, 4.71, 5.5], [4.45, 10.9, 2.05], [2.45, 12.37, 0.39], [13.39, 10.37, 1.96], [11.85, 1.66, 1.12], [7.54, 8.8, 9.8], [5.1, 7.8, 10.63], [5.87, 9.7, 6.24], [13.59, 12.93, 5.37], [9.96, 8.18, 3.7], [10.44, 1.16, 5.74], [9.95, 2.82, 13.03], [0.48, 3.38, 0.26], [12.53, 14.64, 12.53], [12.42, 11.75, 9.48], [0.76, 5.24, 4.23], [12.59, 10.08, 13.43], [3.87, 2.87, 13.82], [5.91, 8.62, 3.69], [7.17, 6.37, 13.29], [8.78, 13.84, 13.81], [6.15, 4.7, 1.61], [10.29, 5.19, 0.46], [1.93, 8.91, 3.33], [6.63, 3.27, 10.32], [10.0, 10.53, 7.13], [7.03, 13.48, 7.62], [5.46, 14.41, 11.21], [9.53, 12.2, 11.59], [13.48, 0.69, 8.55], [7.32, 0.85, 0.58], [11.47, 8.04, 10.16], [7.87, 6.74, 7.48], [12.4, 4.66, 3.91], [10.23, 13.26, 2.81], [10.98, 4.1, 8.97], [5.88, 1.24, 6.5], [2.96, 11.13, 12.2], [10.32, 13.69, 6.55], [0.19, 11.84, 12.58], [14.87, 1.76, 4.85], [6.08, 10.58, 13.11], [1.61, 10.62, 6.08], [6.71, 12.45, 1.67], [9.41, 0.09, 9.63], [0.38, 7.21, 12.23], [13.58, 8.68, 6.0], [4.27, 12.96, 8.11], [14.26, 14.04, 1.4]]}}, "density": {"method": "The volume that VASP's r²SCAN+rVV10 gave after the learned potential's quench.", "known_error": "It was about 4% under the measured density in 32 chalcogenide glasses and films.", "g_per_cm3": 5.82}, "thermal_conductivity": {"method": "Calculated by the harmonic theory of Allen and Feldman, in r²SCAN+rVV10 without spin, by our plane-wave PAW DFT code. That relaxed the cell's atoms again at its volume, to 0.003 eV/Å, and found its force constants by perturbation theory, at 300 eV and Γ. They were interpolated to 4×4×4 wavevectors, with the long-ranged forces of the Born charges. A mode's diffusivity sums its couplings to the others by the heat flux, and we gave that sum's delta function a Gaussian's standard deviation of 0.26 meV, which is four spacings of the lower half of the modes. The modes have Bose–Einstein statistics, and the structure is frozen at every temperature. Anharmonicity, the long free paths of sound waves, any electrons' heat and a film's interfaces are left out.", "known_error": "It usually reads low, and it failed its check on changes. For about 35 chalcogenide glasses and films at room temperature, it gave a median of about 0.75 of the measured value, and 0.6 to 1.15 for eight in ten. Most bulk selenides read about 0.7, as did Ge₂Sb₂Te₅, the best-measured film, while one laboratory's films and two Te-rich glasses mostly read high. It followed the changes among bulk Ge–Ga–Se glasses, but among like tellurides it did worse than assuming none. Other temperatures are unchecked, and many such glasses soften or crystallise below 600 K.", "at_300_k_w_per_m_k": 0.167, "along_x_y_and_z_at_300_k_w_per_m_k": [0.167, 0.187, 0.149], "by_temperature_w_per_m_k": {"100 K": 0.156, "150 K": 0.163, "200 K": 0.165, "250 K": 0.167, "300 K": 0.167, "400 K": 0.168, "500 K": 0.168, "600 K": 0.169}}, "dielectric_response": {"method": "Perturbation theory in r²SCAN+rVV10 by our DFT code, on one shifted k-point, with the ions' part from the harmonic modes at Γ. One soft mode can dominate that part in a cell.", "known_error": "These weren't checked against measurements, and defect levels in a quenched cell's gap can inflate them. In 99 chalcogenide cells the electronic constant was a median 6% above that of a method in VASP, and the static one 9%. In this cell, the program warned that the k-points may be too few for this response.", "electronic_dielectric_constant": 21.4, "static_dielectric_constant": 58.9, "mean_born_charges_e": {"Sb": 3.99, "Te": -2.06}}, "notes_on_the_results": {"remarks": ["4 of the 6 melts showed Bragg peaks at first, and ended amorphous only when cooled again, faster."]}, "run_times": ["r²SCAN+rVV10 relaxation, perturbation theory with a field and Allen–Feldman sums in our DFT code (100 atoms): 3,327 s on 16 vCPUs (AMD EPYC)."]}